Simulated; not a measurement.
{"fragment": "CH2CHCH", "formula": "C3H4", "face": "TiN(100)", "about": "Part of a network of reactions for the thermal atomic layer deposition of TiN on itself. The slab was cut from the crystal at rev-vdW-DF2's lattice (a = 4.230 Å), and is 6.4 Å thick, with its lowest 50% of atoms held and N and Ti outermost. In rev-vdW-DF2 it had the lowest surface energy of 6 endings with the film's own formula, of 6 low-index faces that aren't polar, each in its smallest cell. In rev-vdW-DF2's tests of this slab with Cl, CO and an adatom, a finer k-mesh than the energies' moved an energy of adsorption by up to 0.03 eV (1.4%), a wider cell (where the site was the same) by 0.010 eV (0.5%), and more held layers by 0.12 eV (6.2%), where the percentages are of those energies' mean size. Its low work function can bring the program's warning of density in the vacuum, but 7.5 Å more vacuum moved the energies of NH₃, NH₂ and Br by under 0.001 eV (0.1% of their binding). Vibrations are taken on a rigid slab, so by the reduced mass the stretch of a bond to one of its N, other than H's, can be a quarter or more too low.", "method": "Plane-wave PAW DFT. rev-vdW-DF2 made the structures and vibrations, from starts that learned potentials proposed, and r²SCAN+rVV10, optB88-vdW and RPBE are single points on those structures. optB88-vdW is close kin to rev-vdW-DF2, so their agreement shows little, and RPBE has no dispersion, so it binds large fragments too weakly. A star marks what is adsorbed. Each fragment is alone in its cell on a clean face, where a film that grows is crowded and rough. Energies are electronic, with no zero-point energy unless they say so. The slab is Ti48N48, with its lowest 48 atoms held, in a cell of 1.07 nm² by 22.5 Å, with a dipole correction. Its k-mesh is 2×2 shifted for structures and 3×3 for energies, which are extrapolated from a Gaussian smearing of 0.2 eV. Each energy had a search for lower electronic states. rev-vdW-DF2's also tested for a magnet, and the other methods have spin only where it found one. Free molecules and solids were relaxed in rev-vdW-DF2 too, in cells and meshes of their own, and each method has one cutoff for them and the slab. Atoms count as bonded within 1.22 times the sum of their covalent radii plus 0.1 Å, and hollows of different stacking aren't told apart. Wavenumbers are with the slab held still, so by the reduced mass the stretch of a bond to one of its atoms is too low, by up to about half where that atom is much the lighter.", "search": "The learned potential PET-MAD relaxed 112 starts, which were made by docking it at random sites. It then tried 64 changes to the lowest. Another learned potential relaxed 144 more starts. DFT relaxed 5 of the proposed structures.", "known_errors": ["Against 9 binding energies of H, O and small molecules on Ru, Rh and Ir, derived from measurements, the mean absolute error was 0.33 eV (29% of the mean size) in rev-vdW-DF2, 0.49 (43%) in r²SCAN+rVV10, 0.33 (29%) in optB88-vdW and 0.29 (25%) in RPBE. In rev-vdW-DF2, all of them were too strong. RPBE's error is mostly that of NH₃ and two alkanes, which it binds too weakly or not at all. In rev-vdW-DF2, 7 differences between them of over 0.2 eV (0.61 on average) were 25% off, and 100% had the right sign. So rev-vdW-DF2 missed our pass mark (0.2 eV and 25%, with differences under 50% off and 85% right in sign). Trends between faces are barely tested. No measured case had a halogen, a precursor or a large ligand, or was on Mo or a compound.", "A random 75 early fragments were searched again, about three times as hard and from another seed. In rev-vdW-DF2 that found a state over 0.1 eV lower (3% of a mean formation energy) in 6 of them, by at most 0.8 eV. The larger ones among them had had about 50 to 65 starts on PET-MAD, where later ones have 112."], "formation_energy_eV": {"reaction": "3 CH4(g) → CH2CHCH* + 4 H2(g)", "rev-vdW-DF2": 3.96, "r²SCAN+rVV10": 4.04, "optB88-vdW": 3.74, "RPBE": 4.73, "range": "0.99 eV, 24% of their mean size (0.30 eV without RPBE)", "signs": "agree"}, "in_rev-vdW-DF2": {"bonded": "C to 1 Ti (×2)", "bonds_to_the_slab_Å": {"C1–Ti(s)": [2.12], "C5–Ti(s)": [2.18]}, "own_bonds_Å": {"C1–H2": 1.1, "C1–C3": 1.35, "C3–H4": 1.11, "C3–C5": 1.5, "C5–H6": 1.11, "C5–H7": 1.11}, "bader_charge_e": -0.96, "bader_charges_e": {"C1": -0.43, "H2": -0.03, "C3": -0.06, "H4": -0.02, "C5": -0.36, "H6": -0.03, "H7": -0.03}, "work_function_eV": {"clean": 3.17, "with_it": 3.88}, "d_band_centre_of_the_bonded_atoms_when_clean_eV": 0.79, "largest_move_of_a_slab_atom_Å": 0.26, "wavenumbers_cm-1": "48i 92 146 198 354 409 415 580 631 896 926 994 1057 1149 1282 1343 1511 2844 2865 2882 2936", "poses_and_their_eV_above_it_on_the_structures_mesh": [["C to 1 Ti (×2)", 0.0], ["C to 2 Ti; C to 1 Ti", 0.06], ["C to 1 N and 2 Ti; C to 1 Ti", 0.1], ["C to 1 N and 2 Ti; C to 1 Ti", 0.11], ["C to 2 Ti (×2); C to 1 Ti", 0.29]], "structure_Å": "C1 0.00 0.00 2.22; H2 0.50 0.75 2.86; C3 -0.66 -0.98 2.87; H4 -0.65 -0.97 3.98; C5 -1.41 -2.13 2.27; H6 -2.45 -2.13 2.66; H7 -0.99 -3.08 2.65; Ti(s) 0.11 0.16 0.11; Ti(s) -1.54 -2.32 0.10"}, "run_times": ["a search for a fragment's poses with the learned potential PET-MAD (103 atoms): 609 s on 16 vCPUs (Intel Xeon).", "relaxations with a learned potential, and not DFT (103 atoms): 19 s on one shared H100.", "rev-vdW-DF2 relaxation of a slab, 6 runs (96 to 103 atoms): 61 to 332 s each on 16 vCPUs (AMD EPYC, Intel Xeon).", "rev-vdW-DF2 single point on a slab, with a search for lower electronic states, 4 runs (96 to 103 atoms): 50 to 937 s each on 16 vCPUs (AMD EPYC, Intel Xeon).", "r²SCAN+rVV10 single point on a slab, with a search for lower electronic states, 2 runs (96 to 103 atoms): 131 to 164 s each on 16 vCPUs (AMD EPYC).", "optB88-vdW single point on a slab, with a search for lower electronic states, 2 runs (96 to 103 atoms): 60 to 105 s each on 16 vCPUs (AMD EPYC, Intel Xeon).", "RPBE single point on a slab, with a search for lower electronic states, 2 runs (96 to 103 atoms): 47 to 64 s each on 16 vCPUs (Intel Xeon).", "rev-vdW-DF2 force constants of an adsorbate by finite differences in the DFT code, 2 runs (103 atoms): 258 to 524 s each on 16 vCPUs (AMD EPYC)."]}